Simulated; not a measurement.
{"property": "core-level binding energies and their shifts (XPS)", "surface": "bare NiAl(110)", "species": "SO2 (sulfur dioxide), adsorbed whole. Its S is bonded to 1 Ni of the surface; 1 of its O is bonded to 1 Al of the surface; 1 of its O is bonded to 1 Al and 1 Ni of the surface.", "structure_from": "r²SCAN+rVV10 in our DFT code relaxed it, after a search with a learned potential. It's the lowest structure found in which the adsorbate stays whole, and its reactions, which may lead lower, weren't searched for. In that functional it lies at -2.45 eV from the clean slab and the free adsorbate.", "series": ["Core levels after adsorption of SO2 on bare silicides and aluminides, changing the compound"], "slab": "The slab was cut from the bulk crystal, with 4 atomic layers. The lowest 2 are held at the bulk's places. Here its cell has 32 Ni, 32 Al, 2 O and S in all, on 0.92 nm², which makes 1.08 of the added species per nm².", "definition": "A binding energy is the energy that takes one electron out of that atom's core shell, with the other electrons relaxed and the nuclei held, as in the main line of an X-ray photoelectron spectrum (XPS). It counts from the Fermi level. For a shift from a gas, the clean face's work function is added. A shift is this line less the other, so that a positive one is a higher binding energy. Its initial-state part is the change in the depth of the shell's Kohn–Sham level without a hole, and its final-state part is the rest, which is negative where the hole is better screened. Satellites, multiplets and vibrations are left out.", "method": "Plane-wave PAW DFT in VASP 6.6.1, in r²SCAN, RPBE and PBEsol, all on that one structure, with a cutoff of 450 eV, real-space projectors, Gaussian smearing of 0.15 eV, a Γ-centred 3×3 mesh, and the Coulomb kernel cut off across the vacuum. The PAW files are Ni, Al_GW, O and S_GW. Each energy is the difference of two self-consistent total energies, with and without the hole (ΔSCF). The hole is spherical and has no spin, and the rest of the core is frozen. The runs have no spin. The electron goes to the Fermi level. Our own classical correction, for a charge and its mirror image with the calculated dipole, takes out the repulsion of the hole's periodic images. Charges are Bader's, from critic2, and count the hole's own. They're only a rough guide to a shift, since a hole makes its atom's basin swell, and the border between two atoms of one element moves easily. So a species' gain of Bader electrons overstates what the hole draws from the slab, most of all where its atom is bonded to the surface. A bond here is a distance within about 0.4 Å of the sum of two covalent radii.", "scale": "The calculation gives only differences, so each functional is made to match one measured line of each element, which no shift depends on: S 2p3/2 at 170.2 eV in H2S gas (as given by Jolly, 1980); O 1s at 539.9 eV in H2O gas (as given by Ozaki et al., 2016); Ni 2p3/2 at 852.8 eV from the Fermi level in NiAl (as given by Hsu et al., 1988); Al 2p3/2 at 72.7 eV from the Fermi level in aluminium (as given by Preobrajenski et al., 2021).", "known_errors": "Our lab check was on faces of metals, clean and with atoms or small molecules. r²SCAN missed 19 measured shifts of the substrate's own top atoms by 0.07 eV on average, or 20% of their mean size (RPBE by 0.06 eV and PBEsol by 0.06 eV), and by 0.1 at most, and had the right sign in 15 of the 15 of 0.2 eV or more. It missed 34 binding energies by 0.20 eV on average, or 0.05% (RPBE by 0.26 eV and PBEsol by 0.27 eV), and by 0.7 at most. In a change of those from one species or surface to another it missed by 0.29 eV, or 23% of the changes' mean size. That met our own marks. It had no case like this one, with such a species on this sort of substrate, so these values' errors may be larger. The scale of Al is set in a metallic crystal, and carries over to other materials less well. On such scales r²SCAN's binding energies of gases were off from measurements by -0.1 to +0.1 eV for Sn, -1.2 to -0.3 eV for Ti, -1.1 to -0.3 eV for Cr, +0.3 to +0.4 eV for Fe and +0.2 to +0.9 eV for Co (at most 0.3%), and no other element was tested. A distance between such a line and another element's has that error too, and shifts between like compounds should be surer. On the molecules by which we chose the PAW files, r²SCAN's shifts differed on average from those of all-electron PySCF, whose whole core relaxes, by 0.29 eV for S (6%; 6 molecules; 0.05 eV in the final-state part alone), 0.03 eV for O (2%; 8 molecules; 0.05 eV in the final-state part alone), 0.08 eV for Ni (8%; 3 molecules; 0.23 eV in the final-state part alone) and 0.15 eV for Al (6%; 6 molecules; 0.09 eV in the final-state part alone). In tests on Al, Cu or Ru, a line moved by 0.02 eV on average and 0.07 at most with the holes twice as far apart, at the same coverage (6 holes, in PBEsol); by 0.01 eV on average and 0.02 at most with a finer k-mesh (6 holes, in PBEsol); by 0.04 eV on average and 0.14 at most with a cutoff of 600 eV and exact projectors (6 holes, in r²SCAN). At the top of a tall species the holes' distance moved one by 0.11 eV. No thicker slab of a metal was tested. No shift of a surface species from a free molecule was checked against measurements, and such a one also has the error of the face's vacuum level. The lines are for this coverage, and include the field of the species in the other cells. In three PBEsol tests outside metals, a quarter of the coverage moved a line by 0.14 to 0.37 eV, or 14 to 27% of the species' change to the vacuum level. A line also depends on its structure: bonds 0.02 Å shorter moved one molecule's Hf 4f by 0.22 eV.", "substrate": {"about": "Its own lines are of a hole in a supercell of 128 atoms of the bulk crystal, at the slab's calculated lattice. The scales' crystals have lattices of their own, so even a pure metal's line can differ a little from the one that sets its scale.", "binding_energy_eV": {"Ni 2p3/2": {"r²SCAN": 852.87, "RPBE": 852.87, "PBEsol": 852.87}, "Al 2p3/2": {"r²SCAN": 72.42, "RPBE": 72.48, "PBEsol": 72.46}}, "clean_face's_work_function_eV": {"r²SCAN": 4.83, "RPBE": 4.62, "PBEsol": 4.81}, "work_function_with_the_species_in_r²SCAN_eV": 5.01}, "lines": [{"line": "S 2p3/2", "atom": "S1", "which_is": "S in SO2, bonded to 2 O, and to Ni of the surface", "atoms_like_it_with_itself": 1, "bond_lengths_ang": {"O": [1.58, 1.65], "surface Ni": [2.15]}, "height_over_the_clean_face's_outermost_heavy_atom_ang": 1.8, "binding_energy_eV": {"r²SCAN": 164.52, "RPBE": 164.47, "PBEsol": 164.5}, "shifts": [{"from": "free SO2's S bonded to 2 O", "eV": {"r²SCAN": -5.4, "RPBE": -5.36, "PBEsol": -5.22}, "initial-state_part_in_r²SCAN_eV": -1.1, "final-state_part_in_r²SCAN_eV": -4.3}], "in_r²SCAN": {"bader_charge_without_and_with_the_hole_e": [1.25, 0.81], "species'_gain_of_bader_electrons_with_the_hole": 0.8, "correction_for_the_hole's_images_already_included_eV": -0.01}}, {"line": "O 1s", "atom": "O2", "which_is": "O in SO2, bonded to S, and to Al and Ni of the surface", "atoms_like_it_with_itself": 1, "bond_lengths_ang": {"S": [1.65], "surface Al": [1.84], "surface Ni": [2.2]}, "height_over_the_clean_face's_outermost_heavy_atom_ang": 1.4, "binding_energy_eV": {"r²SCAN": 530.91, "RPBE": 530.9, "PBEsol": 531.08}, "shifts": [{"from": "free SO2's O bonded to S", "eV": {"r²SCAN": -4.13, "RPBE": -4.22, "PBEsol": -4.04}, "initial-state_part_in_r²SCAN_eV": -0.36, "final-state_part_in_r²SCAN_eV": -3.77}], "in_r²SCAN": {"bader_charge_without_and_with_the_hole_e": [-1.33, -0.84], "species'_gain_of_bader_electrons_with_the_hole": 0.61, "correction_for_the_hole's_images_already_included_eV": -0.01}}, {"line": "O 1s", "atom": "O3", "which_is": "O in SO2, bonded to S, and to Al of the surface", "atoms_like_it_with_itself": 1, "bond_lengths_ang": {"S": [1.58], "surface Al": [1.83]}, "height_over_the_clean_face's_outermost_heavy_atom_ang": 1.8, "binding_energy_eV": {"r²SCAN": 530.9, "RPBE": 530.89, "PBEsol": 531.05}, "shifts": [{"from": "free SO2's O bonded to S", "eV": {"r²SCAN": -4.15, "RPBE": -4.23, "PBEsol": -4.08}, "initial-state_part_in_r²SCAN_eV": -0.68, "final-state_part_in_r²SCAN_eV": -3.47}], "in_r²SCAN": {"bader_charge_without_and_with_the_hole_e": [-1.37, -0.84], "species'_gain_of_bader_electrons_with_the_hole": 0.61, "correction_for_the_hole's_images_already_included_eV": -0.01}}, {"line": "Ni 2p3/2", "atom": "Ni4", "which_is": "surface Ni bonded to 6 Al and 3 Ni, and to O of the species", "atoms_like_it_with_itself": 1, "bond_lengths_ang": {"Al": [2.29, 2.41, 2.42, 2.48, 2.64, 2.69], "Ni": [2.67, 2.75, 2.76], "species O": [2.2]}, "height_over_the_clean_face's_outermost_heavy_atom_ang": -0.2, "binding_energy_eV": {"r²SCAN": 852.27, "RPBE": 852.28, "PBEsol": 852.29}, "shifts": [{"from": "the substrate's own line", "eV": {"r²SCAN": -0.61, "RPBE": -0.59, "PBEsol": -0.58}, "initial-state_part_in_r²SCAN_eV": -0.61, "final-state_part_in_r²SCAN_eV": 0.0}], "in_r²SCAN": {"bader_charge_without_and_with_the_hole_e": [-1.31, -0.62], "correction_for_the_hole's_images_already_included_eV": 0.0}}, {"line": "Al 2p3/2", "atom": "Al5", "which_is": "surface Al bonded to 6 Ni and 4 Al, and to O of the species", "atoms_like_it_with_itself": 2, "bond_lengths_ang": {"Ni": [2.45, 2.45, 2.57, 2.59, 2.69, 2.69], "Al": [2.91, 2.95, 2.95, 2.97], "species O": [1.83]}, "height_over_the_clean_face's_outermost_heavy_atom_ang": 0.1, "binding_energy_eV": {"r²SCAN": 72.81, "RPBE": 72.85, "PBEsol": 72.82}, "shifts": [{"from": "the substrate's own line", "eV": {"r²SCAN": 0.38, "RPBE": 0.37, "PBEsol": 0.36}, "initial-state_part_in_r²SCAN_eV": 0.36, "final-state_part_in_r²SCAN_eV": 0.02}], "in_r²SCAN": {"bader_charge_without_and_with_the_hole_e": [1.86, 0.61], "range_of_the_like_atoms'_initial-state_shifts_from_this_one_eV": [0.0, 0.06], "correction_for_the_hole's_images_already_included_eV": 0.0}}, {"line": "Ni 2p3/2", "atom": "Ni6", "which_is": "surface Ni bonded to 6 Al and 3 Ni, and to S of the species", "atoms_like_it_with_itself": 1, "bond_lengths_ang": {"Al": [2.35, 2.4, 2.41, 2.52, 2.68, 2.69], "Ni": [2.69, 2.78, 2.78], "species S": [2.15]}, "height_over_the_clean_face's_outermost_heavy_atom_ang": -0.1, "binding_energy_eV": {"r²SCAN": 853.02, "RPBE": 853.01, "PBEsol": 853.0}, "shifts": [{"from": "the substrate's own line", "eV": {"r²SCAN": 0.15, "RPBE": 0.14, "PBEsol": 0.13}, "initial-state_part_in_r²SCAN_eV": 0.12, "final-state_part_in_r²SCAN_eV": 0.03}], "in_r²SCAN": {"bader_charge_without_and_with_the_hole_e": [-1.45, -0.76], "correction_for_the_hole's_images_already_included_eV": 0.0}}], "agreement_of_the_functionals": {"shifts_whose_sign_they_agree_on": 6, "shifts_whose_sign_they_disagree_on": 0, "their_mean_span": "0.10 eV, or 4% of the shifts' mean size"}, "clean_face's_top_atoms'_binding_energies_in_r²SCAN_eV": ["Al bonded to 6 Ni and 4 Al, 0.0 Å deep: 72.25", "Ni bonded to 6 Al and 4 Ni, 0.2 Å deep: 852.50", "Al bonded to 8 Ni and 6 Al, 2.1 Å deep: 72.27", "Ni bonded to 8 Al and 6 Ni, 2.1 Å deep: 852.83"], "structure": {"about": "In Å, with z along the outward normal. The atoms with lines are numbered, and the rest of the species and the slab's nearest atoms follow.", "cell_ang": [[11.43, 0.0, 0.0], [-5.715, 8.082, 0.0], [0.0, 0.0, 18.0]], "atoms": ["S1 0.00 0.00 0.00", "O2 1.25 1.03 -0.36", "O3 0.73 -1.40 0.03", "Ni4 2.41 0.08 -1.98", "Al5 0.75 -2.02 -1.70", "Ni6 -0.96 0.05 -1.93", "Al 0.74 2.11 -1.76", "Al 3.63 0.05 -3.92", "Al -2.17 0.05 -3.94", "Al -2.19 2.10 -1.81", "Al 3.69 2.13 -1.83", "Al -2.21 -2.00 -1.83", "Al 3.66 -1.98 -1.80", "Ni -0.70 -3.96 -2.04", "Ni 2.19 -3.98 -2.03", "Al 0.73 0.05 -3.79", "Ni 2.16 -1.94 -3.84", "Ni -0.69 -1.94 -3.84", "Ni 5.09 0.07 -2.00", "Ni -3.64 0.05 -2.02", "Ni 2.16 2.06 -3.87", "Ni -0.70 2.03 -3.86", "Al 0.74 -3.97 -3.92", "Ni -3.55 -4.01 -2.03"]}, "run_times": ["the ground state of a slab in VASP, in PBEsol and then RPBE and then r²SCAN (67 atoms): 696 s on 16 vCPUs (AMD EPYC).", "a core hole of a slab in VASP, in PBEsol and then RPBE and then r²SCAN, 6 runs (67 atoms): 830 to 1,183 s each on 16 vCPUs (AMD EPYC, Intel Xeon)."]}